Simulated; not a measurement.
{"formula": "Y3Co3Cu", "space_group": "Cmcm", "property": "electric field gradients and quadrupole couplings", "method": {"name": "r²SCAN", "program": "dft", "known_error": "In our tests on 74 crystals, none a known magnet or with a U, 83 quadrupole couplings lay typically 10% from the measured ones, but small ones can be far off, and in four salts with nearly degenerate d orbitals Fe's Mössbauer splittings were mostly 1.6 to 3 times too large."}, "notes": ["The gradients are for atoms at rest. Vzz is the tensor's principal value of largest size. A coupling is the size of eQVzz/h, for the isotope's tabulated quadrupole moment Q (Stone, IAEA, INDC(NDS)-0833, 2021). A site's number counts its element's sites in the structure's order.", "The gradients are those of the magnetic state, whose order, uneven filling of the orbitals or slight distortion can give a site a gradient or an asymmetry that the structure's symmetry forbids. Where it makes a site's atoms differ, the largest is given. An NQR line leaves out the hyperfine field of that order, which would split it.", "The remaining notes are on the crystal's structure and ground state.", "r²SCAN puts the magnetic metals Cr, Fe and Co too low in energy beside many of their compounds, so one that has been made can seem unstable, most of all where that element is among its competing phases.", "r²SCAN can give a metal moments that are too large, or that the real one lacks, and can choose the wrong order."], "caution": "Some of these results are doubtful; see the notes after them.", "values": {"sites": {"Y1": {"Vzz_1e21_V_per_m2": -3.22, "asymmetry": 0.21}, "Y2": {"Vzz_1e21_V_per_m2": 6.65, "asymmetry": 0.37}, "Co1": {"Vzz_1e21_V_per_m2": -1.29, "asymmetry": 0.93, "isotope": "59Co", "quadrupole_coupling_size_MHz": 13.1, "highest_NQR_line_MHz": 2.55}, "Co2": {"Vzz_1e21_V_per_m2": -3.18, "asymmetry": 0.51, "isotope": "59Co", "quadrupole_coupling_size_MHz": 32.3, "highest_NQR_line_MHz": 6.74}, "Cu": {"Vzz_1e21_V_per_m2": -5.31, "asymmetry": 0.38, "Vzz_axis": "along a", "isotope": "63Cu", "quadrupole_coupling_size_MHz": 28.3, "highest_NQR_line_MHz": 14.5}}}, "structure": {"cell": {"a": 4.336, "b": 9.942, "c": 12.159}, "sites": [["Y", "4c", 0, 0.0158, 0.25], ["Y", "8f", 0, 0.2737, 0.6045], ["Co", "4c", 0, 0.3224, 0.25], ["Co", "8f", 0, 0.4352, 0.0852], ["Cu", "4a", 0, 0, 0]], "relaxed_in": "r²SCAN", "starting_structure": "a calculated one from the Alexandria database"}, "ground_state": {"method": "r²SCAN", "program": "dft", "energy_above_hull_meV_per_atom": 43, "magnetic_order": "antiferromagnetic"}, "notes_on_the_results": {"notes": ["By Löwdin's projections, Cu's d orbitals hold 9.70 electrons, and dxy + dx²−y² − (dxz + dyz)/2 − dz² is +0.03, with z along the axis of Vzz. These counts move charge from anions to cations, so they compare only between sites with like neighbours, and to about 0.03 electron. A positive imbalance makes Vzz more positive, but uneven p orbitals, which aren't counted, often outweigh it.", "At Y1, Y2, Co1 and Co2, a coarser mesh of k-points may change the gradient by up to a quarter, or by 0.04 × 10²¹ V/m² where it is small.", "Where the asymmetry is near 1, Vzz's sign and axis say little."]}, "run_times": {"this_property": ["r²SCAN single point with electric field gradients, 2 runs (28 atoms, spin-polarised): 2.7 min (120 k-points) and 4.0 min (192 k-points) on 16 vCPUs (AMD EPYC).", "r²SCAN single point (28 atoms, 192 k-points, spin-polarised): 4.0 min on 16 vCPUs (AMD EPYC).", "Together these used 2.9 vCPU-hours."]}}